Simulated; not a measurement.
{"formula": "Ag2InSnS4", "space_group": "Pmn2_1", "property": "Bader charges", "method": {"name": "r²SCAN+rVV10, with Bader's analysis of the density", "program": "our DFT code", "known_error": "In our tests on over 100 crystals, our DFT code's and VASP's mean charges of an element differed by 0.01 e in the median, and by about 0.3 e at most, in perchlorates, where our DFT code's match a calculation with all the electrons."}, "notes": ["A Bader charge is not an oxidation state: in a salt it's usually smaller, and in an alloy it also counts how the atoms share the space.", "Our own script averages the atoms' charges, and gives any maximum of the density on a bond between two like atoms of a non-metal or metalloid to those atoms.", "Electrons between the atoms, as in an electride, count as an atom's unless the density has a maximum there.", "The values leave out spin–orbit coupling."], "structure": {"cell": {"a": 8.763, "b": 6.887, "c": 6.528}, "sites": [["Ag", "4b", 0.2525, 0.1882, 0], ["In", "2a", 0, 0.662, 0.0014], ["Sn", "2a", 0, 0.3043, 0.5149], ["S", "2a", 0, 0.3224, 0.1294], ["S", "2a", 0, 0.6552, 0.6175], ["S", "4b", 0.236, 0.8284, 0.1103]], "relaxed_in": "r²SCAN+rVV10", "starting_structure": "a calculated one from the Alexandria database"}, "values": {"mean_charges_e": {"Ag": 0.42, "In": 1.29, "Sn": 1.32, "S": -0.86}, "mean_basin_volumes_Å3": {"Ag": 22.4, "In": 19.4, "Sn": 22.3, "S": 27.6}}, "ground_state": {"method": "r²SCAN+rVV10", "program": "our DFT code", "energy_above_hull_meV_per_atom": 124, "magnetic_order": "none"}, "run_times": {"this_property": ["Our DFT code, r²SCAN+rVV10 single point with Bader charges (16 atoms, 240 k-points): 31 s on 16 vCPUs (AMD EPYC)."]}}